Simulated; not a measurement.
{"formula": "Sc12Ni5In", "space_group": "Immm", "property": "magnetic ground state among collinear orders", "method": {"name": "r²SCAN", "program": "dft", "known_error": "On metals of V to Ni other than oxides and halides in our tests, it told rightly whether a magnet has a net moment or is an antiferromagnet in 82 of 96, made strong magnets' net moments 14% too large on average, and gave moments to 13 of 22 that have no magnetic order. Its competing phases and elements may have used any of our builds. Put on one zero, their energies agreed within 0.13 meV per atom in nine of ten, but about one magnetic run in fifty ended in another state."}, "values": {"magnetic_order": "none", "kind_of_order_is_decided_in_this_method": true, "net_moment_μB_per_formula_unit": 0.0}, "structure": {"cell": {"a": 8.739, "b": 8.793, "c": 9.226}, "sites": [["Sc", "8l", 0, 0.1953, 0.2204], ["Sc", "8m", 0.301, 0, 0.3235], ["Sc", "8n", 0.2852, 0.1832, 0], ["Ni", "2a", 0, 0, 0], ["Ni", "4g", 0, 0.356, 0], ["Ni", "4j", 0.5, 0, 0.1263], ["In", "2c", 0.5, 0.5, 0]], "relaxed_in": "r²SCAN", "starting_structure": "a calculated one from the Alexandria database"}, "ground_state": {"method": "r²SCAN", "program": "dft", "energy_above_hull_meV_per_atom": 0}, "notes_on_the_results": {"notes": ["No lower state came from starting with parallel or opposed spins. The relaxation ended with a net 0.09 μB in its cell of 18 atoms, which counts as only a trace, so the final run had no spin."]}}